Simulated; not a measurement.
{"formula": "Sc3IrB7", "space_group": "Cmcm", "property": "electric field gradients and quadrupole couplings", "method": {"name": "r²SCAN", "program": "dft", "known_error": "These runs use's own PAW data, which differ from the ground state's."}, "notes": ["The gradients are for atoms at rest. Vzz is the tensor's principal value of largest size. A coupling is the size of eQVzz/h, for the isotope's tabulated quadrupole moment Q (Stone, IAEA, INDC(NDS)-0833, 2021). A site's number counts its element's sites in the structure's order.", "Spin–orbit coupling is left out, which can move the gradients at and beside Ir. In our tests it moved some heavy elements' by next to nothing, and Bi's in Bi₂Se₃ by over half."], "values": {"sites": {"Sc1": {"Vzz_1e21_V_per_m2": 1.88, "asymmetry": 0.02, "isotope": "45Sc", "quadrupole_coupling_size_MHz": 10.0, "highest_NQR_line_MHz": 2.15}, "Sc2": {"Vzz_1e21_V_per_m2": 0.96, "asymmetry": 0.47, "isotope": "45Sc", "quadrupole_coupling_size_MHz": 5.11, "highest_NQR_line_MHz": 1.07}, "Ir": {"Vzz_1e21_V_per_m2": 2.8, "asymmetry": 0.64, "Vzz_axis": "along b", "isotope": "191Ir", "quadrupole_coupling_size_MHz": 55.2, "highest_NQR_line_MHz": 29.4}, "B1": {"Vzz_1e21_V_per_m2": 1.02, "asymmetry": 0.67, "isotope": "11B", "quadrupole_coupling_size_MHz": 1.0, "highest_NQR_line_MHz": 0.539}, "B2": {"Vzz_1e21_V_per_m2": -0.39, "asymmetry": 0.48, "isotope": "11B", "quadrupole_coupling_size_MHz": 0.382, "highest_NQR_line_MHz": 0.198}, "B3": {"Vzz_1e21_V_per_m2": 0.86, "asymmetry": 0.43, "isotope": "11B", "quadrupole_coupling_size_MHz": 0.842, "highest_NQR_line_MHz": 0.434}, "B4": {"Vzz_1e21_V_per_m2": 0.67, "asymmetry": 0.49, "isotope": "11B", "quadrupole_coupling_size_MHz": 0.659, "highest_NQR_line_MHz": 0.342}}}, "structure": {"cell": {"a": 3.335, "b": 14.902, "c": 9.017}, "sites": [["Sc", "4c", 0, 0.2506, 0.25], ["Sc", "8f", 0, 0.1082, 0.5568], ["Ir", "4c", 0, 0.0511, 0.25], ["B", "4c", 0, 0.4435, 0.25], ["B", "8f", 0, 0.272, 0.5328], ["B", "8f", 0, 0.3657, 0.6505], ["B", "8f", 0, 0.4836, 0.5936]], "relaxed_in": "r²SCAN", "starting_structure": "a calculated one from the Alexandria database"}, "ground_state": {"method": "r²SCAN", "program": "dft", "energy_above_hull_meV_per_atom": 51, "magnetic_order": "none"}, "notes_on_the_results": {"notes": ["By Löwdin's projections in the DFT code, Ir's d orbitals hold 7.61 electrons, and dxy + dx²−y² − (dxz + dyz)/2 − dz² is −0.09, with z along the axis of Vzz. These counts move charge from anions to cations, so they compare only between sites with like neighbours, and to about 0.03 electron. A positive imbalance makes Vzz more positive, but uneven p orbitals, which aren't counted, often outweigh it.", "The gradient at Ir is less sure than the known error says.", "At Sc1, Sc2, B1, B2, B3 and B4, a coarser mesh of k-points may change the gradient by up to a quarter, or by 0.04 × 10²¹ V/m² where it is small."]}, "run_times": {"this_property": ["r²SCAN single point with electric field gradients (22 atoms, 900 k-points): 80 s on 4 vCPUs (Intel Xeon).", "r²SCAN single point with electric field gradients on a coarser k-mesh as a check (22 atoms, 450 k-points): 74 s on 4 vCPUs (Intel Xeon).", "r²SCAN single point (22 atoms, 450 k-points): 18 s on 16 vCPUs (AMD EPYC).", "Together these used 15 vCPU-minutes."]}}